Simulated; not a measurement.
{"material": "amorphous Zn₀.₉Si₀.₁O₁.₁ on GaN", "family": "amorphous insulators on GaN and silicon carbide", "design": {"channel": "GaN", "host": "Zn", "guest": "Si", "share": 0.1, "nitrogen": 0}, "what": "one cell of amorphous Zn₀.₉Si₀.₁O₁.₁", "formula": "Zn58O72Si7", "method": "Quenched from the melt with the learned potential PET-MAD, which also gave the vibrations, and relaxed with its cell in r²SCAN (our DFT code). The gap with vibrations is from one snapshot, so its difference from the gap at rest is noisy. A gap is at Γ. It passes over one filled level for every 20 anions, and up to as many empty ones that are spread over fewer than ten atoms. The optical permittivity is from r²SCAN in VASP.", "check_against_measurements": {"summary": "Barriers for holes were compared with 18 photoemission values from three groups, mostly of simple oxides on GaN. A change of insulator within one group's values was 0.63 eV off, against 1.03 eV for predicting no change, but among the metal oxides alone it was hardly better than predicting no change. Barriers for electrons failed the same check (1.6 eV off, no better than no change), and oxynitrides, the interface's own dipole and the other properties are unchecked.", "properties": {"barrier for holes": {"bar": "missed, with an error in a change of 0.63 eV, where 0.5 was allowed and predicting no change gives 1.03", "least_change_taken_as_resolved": "0.65 eV"}}, "failed": {"barrier for electrons": "an error in a change of 1.63 eV, against a bar of 0.50 and 1.60 for predicting no change"}}, "known_limit": "Against 12 measured cases on GaN and SiC, ten of this method's conduction edges were within about 0.8 eV, as often high as low. MgO's was about 3 eV too low, and that of an oxide of Al and Ti 1.5 eV too high. So a change in the barrier for electrons between insulators was no better than predicting none.", "caveats": ["By our own rule, a cell is partly crystallised if its cations' strongest Bragg peak is over half a perfect crystal's. Glassy ones have 0.15 to 0.4 of it, and some lie between.", "The hybrid's gaps of these glasses can miss those of real films by about 2 eV either way. Silica's is 9.9 eV against a measured 8.9 (Afanas'ev and Stesmans, 2000), and MgO's barriers on GaN are 2.3 eV for holes and 0.1 for electrons, against a measured 1.2 and 2.8 (Supardan and colleagues, 2019)."], "quench_ps": 15.3, "partly_crystallised": false, "density_g_cm3": 4.897, "optical_permittivity_zz": 3.746, "gap_ev": {"r2scan": 1.764, "hse06": 3.018, "dielectric_dependent_pbe0": 3.911, "dielectric_dependent_pbe0_with_vibrations": 3.714}, "cations": {"Si": {"anions_around": 4.0, "median_bond_angstrom": 1.633}, "Zn": {"anions_around": 3.879, "median_bond_angstrom": 1.978}}, "largest_force_left_ev_angstrom": 0.064, "structure_from_learned_potential": {"lattice_angstrom": [[12.126, 0.0, 0.0], [0.0, 12.126, 0.0], [0.0, 0.0, 12.126]], "sites_fractional": [["O", 0.4294, 0.9092, 0.3769], ["O", 0.813, 0.5506, 0.7746], ["Zn", 0.0539, 0.0235, 0.78], ["O", 0.4811, 0.7226, 0.902], ["O", 0.4445, 0.5646, 0.1109], ["Zn", 0.8632, 0.2932, 0.5573], ["O", 0.4146, 0.7972, 0.1885], ["Zn", 0.9488, 0.512, 0.1425], ["Zn", 0.1379, 0.6861, 0.4236], ["O", 0.7246, 0.0034, 0.1852], ["O", 0.0713, 0.0788, 0.9349], ["Zn", 0.2013, 0.8312, 0.0451], ["Zn", 0.9628, 0.5981, 0.8087], ["Zn", 0.1387, 0.5729, 0.0183], ["O", 0.4368, 0.9539, 0.7881], ["O", 0.6415, 0.2426, 0.2827], ["Zn", 0.4493, 0.9215, 0.0907], ["Zn", 0.5978, 0.1277, 0.1803], ["O", 0.7998, 0.146, 0.5289], ["Zn", 0.9357, 0.7239, 0.0085], ["O", 0.907, 0.7509, 0.8565], ["O", 0.9172, 0.5532, 0.5177], ["Zn", 0.0718, 0.9952, 0.4453], ["O", 0.1753, 0.9438, 0.3396], ["Zn", 0.7071, 0.0025, 0.0134], ["O", 0.3047, 0.9384, 0.0231], ["O", 0.6681, 0.1985, 0.0515], ["O", 0.2572, 0.2596, 0.4997], ["O", 0.8678, 0.3666, 0.408], ["Zn", 0.8927, 0.8421, 0.4731], ["O", 0.4077, 0.5603, 0.5529], ["Zn", 0.3583, 0.2804, 0.8419], ["O", 0.8608, 0.2094, 0.2515], ["Si", 0.4513, 0.941, 0.6524], ["O", 0.676, 0.018, 0.3855], ["O", 0.8987, 0.2881, 0.8353], ["Zn", 0.367, 0.7035, 0.6044], ["Zn", 0.3475, 0.1639, 0.1248], ["Zn", 0.2536, 0.081, 0.6823], ["Zn", 0.2173, 0.5325, 0.761], ["O", 0.483, 0.1757, 0.439], ["Zn", 0.8722, 0.079, 0.1682], ["O", 0.6746, 0.3644, 0.9071], ["Zn", 0.1965, 0.8231, 0.6761], ["Zn", 0.7887, 0.5548, 0.6155], ["O", 0.2686, 0.6871, 0.7435], ["Zn", 0.0435, 0.2887, 0.7579], ["Zn", 0.3073, 0.9965, 0.8792], ["Zn", 0.4294, 0.067, 0.3431], ["O", 0.2475, 0.6804, 0.0186], ["Zn", 0.8694, 0.7061, 0.2822], ["O", 0.3592, 0.3179, 0.0992], ["Zn", 0.553, 0.8559, 0.8652], ["Zn", 0.9856, 0.2736, 0.3307], ["Si", 0.6296, 0.2394, 0.9278], ["O", 0.1064, 0.2975, 0.9198], ["Si", 0.1533, 0.1799, 0.9675], ["O", 0.1496, 0.3307, 0.3111], ["O", 0.5714, 0.9443, 0.9934], ["O", 0.476, 0.6907, 0.3704], ["Zn", 0.5154, 0.31, 0.3625], ["Zn", 0.6664, 0.4933, 0.2847], ["O", 0.0062, 0.7632, 0.3685], ["O", 0.9805, 0.515, 0.305], ["O", 0.7837, 0.5741, 0.348], ["O", 0.8961, 0.0182, 0.764], ["Zn", 0.7259, 0.4742, 0.0209], ["Zn", 0.7784, 0.3887, 0.7876], ["Zn", 0.6527, 0.7824, 0.6301], ["Si", 0.4806, 0.8056, 0.3058], ["O", 0.2463, 0.6224, 0.3003], ["O", 0.8915, 0.6591, 0.1382], ["Zn", 0.3357, 0.6536, 0.1753], ["Zn", 0.6771, 0.017, 0.5417], ["O", 0.1174, 0.471, 0.1347], ["Zn", 0.1092, 0.2159, 0.5414], ["O", 0.6833, 0.1503, 0.8393], ["Zn", 0.0042, 0.9766, 0.0343], ["Zn", 0.9658, 0.3782, 0.9585], ["Zn", 0.7418, 0.6721, 0.8532], ["Zn", 0.5525, 0.6015, 0.4732], ["O", 0.6615, 0.6364, 0.5781], ["O", 0.6073, 0.8394, 0.2727], ["O", 0.0123, 0.3278, 0.6023], ["O", 0.2741, 0.156, 0.9136], ["Zn", 0.0567, 0.4825, 0.5752], ["Zn", 0.3221, 0.5298, 0.4183], ["Si", 0.7062, 0.9252, 0.2948], ["Zn", 0.8333, 0.8727, 0.7745], ["O", 0.5539, 0.0271, 0.6344], ["O", 0.9979, 0.932, 0.5604], ["O", 0.3603, 0.3779, 0.348], ["Zn", 0.5266, 0.1231, 0.77], ["Zn", 0.752, 0.1705, 0.3737], ["O", 0.3285, 0.4307, 0.7935], ["O", 0.5862, 0.4482, 0.4141], ["Si", 0.2656, 0.2823, 0.3674], ["O", 0.8575, 0.3949, 0.0781], ["Zn", 0.8845, 0.0348, 0.6036], ["O", 0.3764, 0.173, 0.7151], ["O", 0.9988, 0.544, 0.9572], ["Zn", 0.8458, 0.1377, 0.8662], ["Zn", 0.4115, 0.2219, 0.5685], ["O", 0.6332, 0.4268, 0.1505], ["O", 0.2311, 0.7715, 0.5307], ["O", 0.8558, 0.0439, 0.003], ["O", 0.7751, 0.8874, 0.5846], ["O", 0.0699, 0.5143, 0.7307], ["Zn", 0.2092, 0.3477, 0.135], ["O", 0.5078, 0.3341, 0.6334], ["Zn", 0.4746, 0.4144, 0.1249], ["O", 0.4557, 0.063, 0.1794], ["O", 0.2878, 0.1662, 0.2986], ["Zn", 0.1435, 0.0947, 0.2576], ["Zn", 0.414, 0.4503, 0.6658], ["O", 0.1714, 0.1861, 0.1024], ["O", 0.1623, 0.532, 0.4716], ["O", 0.4992, 0.2257, 0.903], ["Zn", 0.3346, 0.6992, 0.8857], ["Zn", 0.5405, 0.6369, 0.0174], ["Zn", 0.0511, 0.8641, 0.2499], ["O", 0.6874, 0.8092, 0.7879], ["O", 0.7595, 0.3887, 0.6286], ["O", 0.1895, 0.9415, 0.7737], ["O", 0.0497, 0.829, 0.0785], ["O", 0.0553, 0.1471, 0.4057], ["O", 0.3362, 0.9735, 0.5891], ["O", 0.8155, 0.8552, 0.3272], ["O", 0.1103, 0.1485, 0.6902], ["Zn", 0.1386, 0.4992, 0.3007], ["O", 0.0155, 0.0145, 0.1959], ["Zn", 0.6258, 0.387, 0.5544], ["Zn", 0.2874, 0.895, 0.4448], ["Si", 0.8866, 0.5003, 0.3978], ["O", 0.6904, 0.62, 0.9884], ["Zn", 0.7513, 0.2998, 0.164], ["O", 0.4864, 0.815, 0.6213]]}, "structure_after_r2scan": {"lattice_angstrom": [[12.009, 0.046, -0.283], [0.046, 11.88, 0.156], [-0.283, 0.156, 12.227]], "sites_fractional": [["O", 0.426, 0.919, 0.3763], ["O", 0.823, 0.5579, 0.7813], ["Zn", 0.046, 0.0114, 0.7645], ["O", 0.4835, 0.7466, 0.9534], ["O", 0.4928, 0.5729, 0.1676], ["Zn", 0.8613, 0.2964, 0.5742], ["O", 0.4055, 0.806, 0.1919], ["Zn", 0.9451, 0.4959, 0.1512], ["Zn", 0.1505, 0.6832, 0.4274], ["O", 0.7306, 0.0012, 0.1884], ["O", 0.082, 0.06, 0.9263], ["Zn", 0.2146, 0.8098, 0.0624], ["Zn", 0.971, 0.6234, 0.8018], ["Zn", 0.1543, 0.5561, 0.0184], ["O", 0.426, 0.9298, 0.7812], ["O", 0.6361, 0.239, 0.2818], ["Zn", 0.45, 0.9199, 0.0808], ["Zn", 0.6061, 0.1217, 0.1805], ["O", 0.7774, 0.1571, 0.5397], ["Zn", 0.9405, 0.7361, 0.0212], ["O", 0.912, 0.7601, 0.8715], ["O", 0.8994, 0.5516, 0.5035], ["Zn", 0.0618, 0.026, 0.4324], ["O", 0.1693, 0.9492, 0.3473], ["Zn", 0.7102, 0.0056, 0.0153], ["O", 0.3003, 0.9263, 0.0136], ["O", 0.6747, 0.1985, 0.0494], ["O", 0.251, 0.256, 0.5017], ["O", 0.8133, 0.3607, 0.424], ["Zn", 0.9069, 0.826, 0.4793], ["O", 0.4062, 0.5526, 0.5583], ["Zn", 0.3421, 0.2701, 0.8321], ["O", 0.8623, 0.2202, 0.245], ["Si", 0.4536, 0.9402, 0.6519], ["O", 0.6945, 0.0171, 0.3921], ["O", 0.8987, 0.2838, 0.8353], ["Zn", 0.3719, 0.6984, 0.6184], ["Zn", 0.399, 0.1789, 0.0517], ["Zn", 0.2483, 0.0652, 0.6763], ["Zn", 0.1925, 0.5346, 0.7747], ["O", 0.492, 0.166, 0.4446], ["Zn", 0.8733, 0.0861, 0.166], ["O", 0.6666, 0.3771, 0.9042], ["Zn", 0.1676, 0.7747, 0.6813], ["Zn", 0.7901, 0.5567, 0.62], ["O", 0.2904, 0.6731, 0.7594], ["Zn", 0.0435, 0.2752, 0.7648], ["Zn", 0.2954, 0.9639, 0.866], ["Zn", 0.4268, 0.074, 0.3237], ["O", 0.2692, 0.6591, 0.0355], ["Zn", 0.8692, 0.7012, 0.2802], ["O", 0.3593, 0.3291, 0.1017], ["Zn", 0.5565, 0.8618, 0.8685], ["Zn", 0.9897, 0.2857, 0.3213], ["Si", 0.6228, 0.2501, 0.9317], ["O", 0.1154, 0.2846, 0.9148], ["Si", 0.159, 0.1637, 0.9676], ["O", 0.1523, 0.3246, 0.3027], ["O", 0.5695, 0.9609, 0.9897], ["O", 0.4709, 0.6964, 0.372], ["Zn", 0.5181, 0.3084, 0.3591], ["Zn", 0.6258, 0.5203, 0.2711], ["O", 0.0104, 0.7496, 0.3703], ["O", 0.9637, 0.4578, 0.3137], ["O", 0.7744, 0.5699, 0.3214], ["O", 0.887, 0.0213, 0.755], ["Zn", 0.7311, 0.4802, 0.0142], ["Zn", 0.779, 0.393, 0.7955], ["Zn", 0.6548, 0.7859, 0.6267], ["Si", 0.4763, 0.8154, 0.3089], ["O", 0.2463, 0.6119, 0.3014], ["O", 0.9195, 0.6523, 0.1455], ["Zn", 0.3523, 0.6465, 0.1951], ["Zn", 0.6232, 0.0836, 0.5106], ["O", 0.1085, 0.4623, 0.1335], ["Zn", 0.1017, 0.2391, 0.5543], ["O", 0.6682, 0.1679, 0.8361], ["Zn", 0.0092, 0.976, 0.0372], ["Zn", 0.9826, 0.377, 0.95], ["Zn", 0.745, 0.6754, 0.858], ["Zn", 0.5451, 0.6038, 0.4793], ["O", 0.6543, 0.632, 0.5873], ["O", 0.6034, 0.8469, 0.2759], ["O", 0.0106, 0.3541, 0.6232], ["O", 0.2858, 0.1442, 0.9261], ["Zn", 0.0472, 0.5105, 0.5749], ["Zn", 0.3188, 0.5179, 0.4261], ["Si", 0.7114, 0.925, 0.3012], ["Zn", 0.8321, 0.8683, 0.7639], ["O", 0.5603, 0.0256, 0.6426], ["O", 0.9929, 0.9477, 0.5441], ["O", 0.3614, 0.3686, 0.357], ["Zn", 0.5404, 0.164, 0.7333], ["Zn", 0.768, 0.1951, 0.3779], ["O", 0.2978, 0.4137, 0.7704], ["O", 0.5774, 0.4535, 0.4108], ["Si", 0.2637, 0.2748, 0.3703], ["O", 0.8695, 0.3967, 0.0552], ["Zn", 0.8564, 0.0207, 0.5878], ["O", 0.3744, 0.1653, 0.716], ["O", 0.069, 0.5169, 0.8911], ["Zn", 0.8384, 0.1336, 0.8586], ["Zn", 0.3995, 0.2081, 0.5628], ["O", 0.6441, 0.4266, 0.1406], ["O", 0.2379, 0.7664, 0.5358], ["O", 0.8589, 0.0447, 0.0023], ["O", 0.8006, 0.8528, 0.5989], ["O", 0.0763, 0.6297, 0.6854], ["Zn", 0.208, 0.3322, 0.142], ["O", 0.5117, 0.316, 0.6344], ["Zn", 0.4837, 0.4153, 0.1208], ["O", 0.4561, 0.0725, 0.1644], ["O", 0.2852, 0.1562, 0.3118], ["Zn", 0.1644, 0.0766, 0.2329], ["Zn", 0.4031, 0.4312, 0.6632], ["O", 0.164, 0.1762, 0.1003], ["O", 0.1565, 0.5196, 0.4667], ["O", 0.4876, 0.2476, 0.9285], ["Zn", 0.3498, 0.697, 0.8992], ["Zn", 0.5643, 0.6562, 0.0548], ["Zn", 0.0516, 0.8596, 0.2586], ["O", 0.6816, 0.8104, 0.7899], ["O", 0.7534, 0.3925, 0.6404], ["O", 0.179, 0.9209, 0.7531], ["O", 0.0623, 0.8278, 0.0928], ["O", 0.0134, 0.1769, 0.437], ["O", 0.3441, 0.988, 0.5785], ["O", 0.8171, 0.8439, 0.3323], ["O", 0.1129, 0.1476, 0.6922], ["Zn", 0.1288, 0.4973, 0.3006], ["O", 0.0141, 0.0144, 0.1986], ["Zn", 0.6234, 0.3892, 0.5515], ["Zn", 0.2874, 0.8977, 0.4531], ["Si", 0.8584, 0.4848, 0.3937], ["O", 0.7072, 0.6358, 0.0016], ["Zn", 0.7489, 0.3049, 0.1616], ["O", 0.489, 0.8152, 0.6124]]}, "run_times": ["r²SCAN and HSE06 on the channel's crystal in our DFT code (4 atoms): 11 s on 16 vCPUs (Intel Xeon).", "melt, quench and vibrations of the glass with PET-MAD, 6 runs (137 atoms): 2,350 to 3,089 s each on 4 vCPUs (AMD EPYC).", "r²SCAN relaxation of the glass in our DFT code, 6 runs (137 atoms): 147 to 1,502 s each on 16 vCPUs (AMD EPYC, Intel Xeon).", "levels of the glass in our DFT code, once with HSE06 and twice with dielectric-dependent PBE0, 6 runs (137 atoms): 474 to 1,198 s each on 16 vCPUs (AMD EPYC, Intel Xeon).", "melt and quench of the insulator on the channel with PET-MAD, 10 runs (322 atoms): 1,281 to 2,316 s each on 16 vCPUs (AMD EPYC).", "r²SCAN relaxation of the stack in our DFT code, 10 runs (412 atoms): 392 to 889 s each on 16 vCPUs (AMD EPYC, Intel Xeon)."]}